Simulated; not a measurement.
{"formula": "Hf2ZrMn", "space_group": "Cmcm", "property": "orbital make-up of the electronic states", "method": {"name": "r²SCAN, with Löwdin's projections of the states", "program": "our DFT code", "known_error": "In our tests on 61 crystals, our DFT code and VASP agreed within 0.05 eV on a centre and 1 point on a share nine times in ten, but another choice of orbitals often changes a share by 10 to 60% of itself, and typically moves a centre by 0.1 eV, or by 0.3 for an early metal's d and 0.7 for a metal's p."}, "notes": ["Our DFT code projects the states on free atoms' orbitals, made orthogonal by Löwdin's method, and our own script averages over energy, so counts and shares are approximate.", "A shell's centre is the mean energy of the middle 80% of its filled states, over all its element's atoms, and its marks are the means around their 10% and 90% points. Its count includes its share of the bonds, so a formally empty shell has one too.", "Energies are from the Fermi level, and states are counted down to −12 eV, or −17 for Hf 5d and Zr 4d. A shell may have gaps between its marks, so its centre is a mean and needn't be a level. Weight in a distant band can pull a mark far out, and the centre too.", "Densities of states are of both spins, and are converged to about 5%, except beside narrow peaks and in dips. Those at the Fermi level are averaged over about 0.1 eV, so beside a steep edge they take in its tail.", "The rest of the states lies in shells that aren't named, such as most elements' outer s, or in no orbital, as between the atoms. Most metals' empty p shells aren't projected on, so their neighbours' counts and shares take in part of that weight.", "These states are calculated without spin–orbit coupling, which would split Hf 5d.", "The remaining notes are on the crystal's structure and ground state.", "r²SCAN can give a metal moments that are too large, or that the real one lacks, and can choose the wrong order."], "caution": "The crystal's structure or ground state is in some doubt; see the notes after the results.", "values": {"filled_shells": {"Hf 5d": {"electrons_per_atom": 3.1, "centre_eV": -1.68, "lower_mark_eV": -3.6, "upper_mark_eV": -0.4}, "Zr 4d": {"electrons_per_atom": 3.1, "centre_eV": -1.6, "lower_mark_eV": -3.5, "upper_mark_eV": -0.3}, "Mn 3d": {"electrons_per_atom": 5.6, "centre_eV": -2.76, "lower_mark_eV": -3.7, "upper_mark_eV": -0.9}}, "states_at_the_fermi_level_per_eV_per_atom": 0.69, "mean_states_per_eV_per_atom_in_ranges_from_the_fermi_level": {"−1.5 to 0 eV": 1.06, "−0.3 to 0 eV": 0.83, "0 to 0.3 eV": 1.02, "0 to 1.5 eV": 1.2}, "shares_at_the_fermi_level_percent": {"Hf 5d": 51, "Zr 4d": 25, "Mn 3d": 13, "the rest": 11}, "states_at_the_fermi_level_per_eV_per_atom_of_its_element": {"Hf 5d": 0.71, "Zr 4d": 0.68, "Mn 3d": 0.35}}, "structure": {"cell": {"a": 3.197, "b": 11.41, "c": 9.04}, "sites": [["Hf", "8f", 0, 0.1331, 0.0399], ["Zr", "4c", 0, 0.455, 0.25], ["Mn", "4c", 0, 0.743, 0.25]], "relaxed_in": "r²SCAN", "starting_structure": "a calculated one from the Alexandria database"}, "ground_state": {"method": "r²SCAN", "program": "our DFT code", "energy_above_hull_meV_per_atom": 95, "magnetic_order": "antiferromagnetic"}, "notes_on_the_results": {"notes": ["Within 1.5 eV of the Fermi level the density of states, per eV and atom and averaged over about 0.1 eV, is highest (1.53) at +0.90 eV. Within 1.5 eV of the Fermi level it is lowest (0.69) at −0.05 eV.", "The remaining notes are on the crystal's structure and ground state.", "Against the structure on which the magnetic orders were first compared, the lowest one's relaxation strains the crystal by up to 1.9%."]}, "run_times": {"this_property": ["Our DFT code, r²SCAN single point with density of states (8 atoms, 576 k-points, 3,528-point k-mesh for the density of states, spin-polarised): 3.6 min on 16 vCPUs (AMD EPYC)."]}}